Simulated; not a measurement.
{"formula": "CsLaP4O12", "space_group": "P2_1", "property": "the band gap in LAK, TASK, mTASK or HLE17, semilocal stand-ins for a hybrid", "method": {"name": "a meta-GGA made for gaps, starting from the crystal as relaxed in r²SCAN", "program": "VASP 6.6.1", "settings": {"functional": "TASK"}, "run_in": "TASK", "in_general": "Each meta-GGA is self-consistent on the ground state's structure and magnetic order, without spin–orbit coupling. Against measured gaps, our mean signed errors for s–p semiconductors and for insulators over 4.5 eV were: TASK +0.1 and −0.5 eV, mTASK +0.4 and +0.5, LAK −0.2 and −2.4, HLE17 −0.3 and −1.7, and r²SCAN −0.6 and −2.5. All were low for oxides with empty d shells, and TASK averaged −0.7 in oxides and fluorides. VASP gives the levels, and our own scripts find the band edges. Any check in GPAW calls Libxc through a wrapper of our own for LAK and HLE17, and makes some of its PAW files afresh."}, "values": {"band_gap_in_TASK_in_eV": 6.81, "excess_of_the_least_direct_gap_over_the_band_gap_in_TASK_in_eV": 0}, "structure": {"cell": {"a": 7.262, "b": 9.34, "c": 8.883, "beta": 99.41}, "sites": [["Cs", "2a", 0.173, 0.0025, 0.1777], ["La", "2a", 0.2968, 0.837, 0.6973], ["P", "2a", 0.1479, 0.4621, 0.5441], ["P", "2a", 0.1956, 0.41, 0.2278], ["P", "2a", 0.4158, 0.6111, 0.072], ["P", "2a", 0.4392, 0.2299, 0.6267], ["O", "2a", 0.0038, 0.8674, 0.8161], ["O", "2a", 0.0355, 0.8883, 0.4897], ["O", "2a", 0.1591, 0.5979, 0.6316], ["O", "2a", 0.2281, 0.4917, 0.3893], ["O", "2a", 0.2291, 0.5382, 0.1157], ["O", "2a", 0.2926, 0.3546, 0.6406], ["O", "2a", 0.3445, 0.2999, 0.2312], ["O", "2a", 0.3458, 0.0893, 0.5931], ["O", "2a", 0.3557, 0.6826, 0.924], ["O", "2a", 0.424, 0.783, 0.4676], ["O", "2a", 0.427, 0.0068, 0.9102], ["O", "2a", 0.4559, 0.7346, 0.1984]], "relaxed_in": "r²SCAN", "starting_structure": "a measured one from the Crystallography Open Database"}, "notes_on_the_results": {"notes": ["Band gap in TASK, by VASP, on the structure that r²SCAN gave: 6.81 eV, direct, at the zone-boundary point k = (0.5, 0, −0.5). Here k is in the reciprocal axes of the conventional cell.", "Band gap in r²SCAN itself, by our DFT code in the ground state: 6.07 eV, direct, at a point near k = (0.16, 0.22, 0.4)."]}, "run_times": {"this_calculation": ["VASP, TASK ground state and band-edge search (36 atoms, 16 k-points): 39 min on 16 vCPUs (Intel Xeon)."]}}